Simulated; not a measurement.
{"formula": "Sr3In2Ge2", "space_group": "Immm", "property": "optical response and colour of a metal", "method": {"name": "r²SCAN", "program": "dft", "known_error": "In our tests on 21 metals, its reflectance near 633 nm missed the measured one by 4 percentage points in the median, but by 19 to 28 in copper, TiN and AuAl₂, and in an earlier test by 38 in VN."}, "notes": ["The spectrum is that of independent particles, without local fields or spin–orbit coupling. The free electrons' damping isn't calculated, but taken as 0.1 eV. The transitions between bands are smeared by 0.1 eV, and their lifetimes, which would smooth peaks and dips, are left out.", "A reflectance is a flat surface's at normal incidence, and the colour is that of its mirror reflection in daylight. They and ε are means over polarisations. The film is free-standing and has that mean ε, and the sunlight is AM1.5G. The sphere is far smaller than the wavelength, and a value for a range is a mean over photon energy.", "The lowest plasmon is taken as the first energy at which ε₁ rises through zero with an ε₂ under 2, or under 5 if that zero is sharp. The strongest peak of energy loss can lie far higher."], "structure": {"cell": {"a": 4.377, "b": 4.89, "c": 20.053}, "sites": [["Sr", "2a", 0, 0, 0], ["Sr", "4j", 0.5, 0, 0.1862], ["In", "4i", 0, 0, 0.4305], ["Ge", "4j", 0.5, 0, 0.3514]], "relaxed_in": "r²SCAN", "starting_structure": "a calculated one from the Alexandria database"}, "values": {"unscreened_plasma_energy_of_free_electrons_eV": 2.41, "least_unscreened_plasma_energy_over_polarisations_eV": 0.92, "polarisation_of_plasmon_and_onset": "along a", "lowest_plasmon_eV": 0.65, "interband_onset_eV": 0.7, "width_of_clear_window_above_plasmon_eV": 0.05, "reflectance_percent": {"450 nm": 48, "550 nm": 45, "633 nm": 41, "650 nm": 41}, "permittivity_at_633_nm": {"ε1": 9.7, "ε2": 14}, "interband_ε2": {"0.5 eV": 5.5, "0.75 eV": 7.2, "1 eV": 12, "1.25 eV": 13, "1.5 eV": 12, "2 eV": 14, "3 eV": 13, "5 eV": 5.7}, "colour_CIELAB": {"L*": 72, "a*": -2, "b*": -4, "C*": 4}, "sunlight_absorbed_by_an_opaque_piece_percent": 57, "daylight_through_a_10_nm_film_percent": 26, "width_of_hyperbolic_range_eV": 0.29, "absorption_of_a_small_sphere_in_water_um2_per_um3": {"400 to 700 nm": 12, "700 to 1350 nm": 5.3}, "mean_interband_ε2_from_800_to_2500_nm": 10}, "ground_state": {"method": "r²SCAN", "program": "dft", "energy_above_hull_meV_per_atom": 39, "magnetic_order": "none"}, "notes_on_the_results": {"notes": ["The free electrons' plasma energy is 2.41 eV (3.0 along a, 2.8 along b and 0.9 along c). The plasmon is given for light polarised along a, where the crystal conducts best. With the transitions between bands, the lowest plasmon lies at 0.65 eV, where that polarisation's ε₁ rises through zero and ε₂, with the free electrons' part, is 3.9. With such a loss a zero counts only if its width is under a fifth of its energy, and this one's width is 0.11 eV, which depends on the assumed damping. By axis, the lowest plasmons are: 0.65 eV along a, none under 8 eV (a zero at 1.06 eV is too damped) along b and none under 8 eV (a zero at 0.16 eV is too damped) along c.", "Up to 8 eV, the mean ε₂ of the transitions between bands has a local peak of 19 at 2.4 eV. For light polarised along a, the ε₂ of the transitions between bands first reaches 1 at 0.70 eV. It stays under 1 from the plasmon up to 0.70 eV, which is a clear window of 0.05 eV, less than the transitions are smeared by.", "At 633 nm, by axis, ε is 13 + 14i along a, 7.8 + 7.9i along b and 8.9 + 19i along c. Depending on the polarisation, it reflects 43% along a, 33% along b and 48% along c, a contrast of 15 points.", "Between 0.5 and 5 eV, a small sphere of it in water absorbs with its most prominent peak at 1.00 eV, where its cross-section for each volume is 7.2 μm² per μm³ and ε is −1.1 + 4.6i for the polarisation that absorbs most. By 5 eV that cross-section has risen further, to 92. The sphere's plasmon needs ε₁ near −3.5 and a small ε₂.", "From 0.3 eV, the lowest energy that is looked at, to 0.59 eV the crystal is hyperbolic: ε₁ is negative for one polarisation and positive for another, and in both larger in size than ε₂. The loss matters least at 0.38 eV, where ε is −40 + 15i along a, −28 + 19i along b and 22 + 2.4i along c. Its upper end is set by the negative ε₁, and just beyond it ε is −4.0 + 4.6i along a."]}, "run_times": {"this_property": ["r²SCAN single point with independent-particle optics (7 atoms, 320 k-points, 160-point k-mesh for the optics, 117 bands, k·p interpolation between the k-points): 80 s on 4 vCPUs (AMD EPYC)."]}}